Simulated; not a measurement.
{"formula": "La3LuZr4O14", "space_group": "R-3m", "property": "refractive index and optical absorption", "method": {"name": "r²SCAN by independent particles, moved to HSE06's gap, without excitons, local fields, phonons or spin–orbit coupling", "program": "dft", "known_error": "In our tests on 54 crystals with direct gaps over 1.2 eV, it missed the refractive index measured below the gap by 3% on average, while Abbe numbers were about a quarter too high, and absorption near the edge was often only half the measured."}, "notes": ["r²SCAN misplaces the f levels of La, so the transitions from or to them are unreliable.", "r²SCAN puts lutetium's filled 4f level too high, so it may form the valence top here or mix into it, where a real crystal's doesn't.", "The remaining notes are on the crystal's structure and ground state.", "The gap in r²SCAN is typically 20 to 30% too narrow, by our tests."], "values": {"refractive_index_at_long_wavelengths": 2.03, "electronic_permittivity": 4.14, "refractive_index_at_589_nm": 2.07, "birefringence_at_long_wavelengths": 0.001, "birefringence_at_589_nm": 0.002, "abbe_number": 40, "onset_of_direct_absorption_at_1_per_μm_eV": 5.71, "onset_above_band_gap_eV": 0.6, "onset_of_direct_absorption_at_10_per_μm_eV": 6.34, "direct_absorption_at_589_nm_per_μm": 0, "efficiency_of_an_ideal_solar_cell_0.5_μm_thick_by_direct_absorption_percent": 0.0}, "structure": {"cell": {"a": 7.581, "c": 18.541}, "sites": [["La", "9d", 0.5, 0, 0.5], ["Lu", "3a", 0, 0, 0], ["Zr", "3b", 0, 0, 0.5], ["Zr", "9e", 0.5, 0, 0], ["O", "6c", 0, 0, 0.1171], ["O", "18h", 0.1393, 0.8607, 0.4447], ["O", "18h", 0.1408, 0.8592, 0.6931]], "relaxed_in": "r²SCAN", "starting_structure": "a guess, made by putting other elements into another crystal's structure, and relaxing or resizing it with learned potentials"}, "ground_state": {"method": "r²SCAN", "program": "dft", "energy_above_hull_meV_per_atom": 31, "magnetic_order": "none"}, "notes_on_the_results": {"notes": ["Every transition is moved up by 1.04 eV, which makes the least direct gap 5.14 eV, as in HSE06. The band gap in HSE06 is 5.11 eV, and without phonons nothing is absorbed between the two.", "The transition across r²SCAN's least direct gap, at Γ, is weak: its Kane energy 2|p|²/m is 0.10 eV, as a mean over polarisations (0.15 across c and 0.00 along c). That is summed over the 2 transitions within about 0.03 eV of the lowest. The first transition at that point whose mean Kane energy is 1 eV or more lies 1.05 eV higher.", "Direct absorption that is under 1 per μm, but can still matter in a thick piece, begins at the least direct gap of 5.14 eV.", "The polarisations' onsets lie close together: their spread, from where one reaches 1 per μm to where all do, is 0.05 eV.", "Up to 12 eV, the mean ε₂, smoothed by 0.1 eV, has peaks of 6.5 at 7.3 eV, 6.2 at 9.8 eV and 5.1 at 11.5 eV.", "The onsets share the error of HSE06's gap. In our tests on crystals other than halides to which it gave 4 to 6 eV, HSE06 missed 14 measured band gaps by 0.4 eV on average, nearly always too narrow, and 28 edges of absorption by as much, either way."]}, "run_times": {"this_property": ["HSE06 single point with band energies (22 atoms, 16 k-points, bands at 2 k-points): 36 s on 16 vCPUs (Intel Xeon).", "r²SCAN single point with independent-particle optics (22 atoms, 4×4×4 k-mesh, 222 bands, k·p interpolation between the k-points): 2.1 min on 4 vCPUs (Intel Xeon).", "r²SCAN single point with independent-particle optics (22 atoms, 4×4×4 k-mesh, 1 k-point for the optics, 100 empty bands): 40 s on 4 vCPUs (Intel Xeon).", "Together these used 21 vCPU-minutes."]}}